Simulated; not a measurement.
{"formula": "Pb2HgNpO6", "space_group": "R3", "property": "magnetic ground state among collinear orders", "method": {"name": "r²SCAN", "program": "dft", "known_error": "On compounds of Ce, Yb and the actinides in our tests, it told rightly whether a magnet has a net moment or is an antiferromagnet in 29 of 41, and gave moments to 30 of 43 that have no magnetic order."}, "notes": ["The moments are spins alone, and a site's is that within a sphere whose radius is about 0.4 of its atom's shortest bond.", "A label such as O1 counts that element's sites, in the structure's order.", "The values with spin–orbit coupling rest on a further run, with no atom moved and the spins started along c. All the others leave it out. A small change in an actinide's spin doesn't show that the coupling matters little.", "A partly filled 5f shell has several states in r²SCAN, and a calculation can end in one that is up to 0.1 eV per atom above the lowest, with another gap and another ranking of the magnetic orders.", "The moments on neptunium are the spins alone, without the orbital moment, which opposes the spin and is usually as large or larger. The real moments on neptunium, and their order, may be quite different, or they may vanish.", "r²SCAN puts the filled 5f levels of neptunium too high and the empty ones too low, so the real gap may be much wider than r²SCAN's, as it was by 1.5 to 2 eV in our tests of three dioxides.", "With spin–orbit coupling a gap in r²SCAN is usually too narrow, so it needn't be nearer the real one than the gap without."], "caution": "Some of these results are doubtful; see the notes after them.", "structure": {"cell": {"a": 6.082, "c": 14.751}, "sites": [["Pb", "3a", 0, 0, 0], ["Pb", "3a", 0, 0, 0.4915], ["Hg", "3a", 0, 0, 0.2293], ["Np", "3a", 0, 0, 0.7178], ["O", "9b", 0.0101, 0.4184, 0.4553], ["O", "9b", 0.0965, 0.7171, 0.2959]], "relaxed_in": "r²SCAN", "starting_structure": "a calculated one from the Alexandria database"}, "values": {"magnetic_order": "antiferromagnetic", "kind_of_order_is_decided_in_this_method": true, "net_moment_μB_per_formula_unit": 0.0, "site_moments_μB": {"Np": [1.04, -1.04], "O1": [0.04, -0.04], "O2": [0.04, -0.04]}, "with_spin_orbit": {"sizes_of_spin_moments_μB": {"Np": 0.96}}, "without_it_on_the_same_k_points": {"sizes_of_spin_moments_μB": {"Np": 1.04}}, "list_of_orders": [{"order": "the ground state's order (spins opposed in all of the Np–Np pairs at 6.04 Å and none at 6.08 Å)", "energy_meV_per_magnetic_atom": -0.7}, {"order": "spins opposed in 2/3 of the Np–Np pairs at 6.04 Å and 2/3 at 6.08 Å", "energy_meV_per_magnetic_atom": -0.6}, {"order": "spins opposed in 1/3 of the Np–Np pairs at 6.04 Å and 2/3 at 6.08 Å", "energy_meV_per_magnetic_atom": -0.3}, {"order": "parallel spins", "energy_meV_per_magnetic_atom": 0}]}, "ground_state": {"method": "r²SCAN", "program": "dft", "energy_above_hull_meV_per_atom": 65}, "notes_on_the_results": {"notes": ["By their coarse meshes of k-points, the list's energies can be several meV off.", "The lowest orders that were compared lie within 1 meV per magnetic atom of each other, so in this method the crystal would order only below about 10 K, if at all, unless other pairs of spins couple more strongly.", "Spins are opposed in all of the Np–Np pairs at 6.04 Å and in none at 6.08 Å. The spins form alternating (001) layers, 4.9 Å apart. With its spins parallel, the net moment is 1.00 μB per formula unit, which counts the spin outside the spheres too.", "This is the lowest state found from five collinear starts. The list's distances and energies, per Np, are from rougher runs with fewer k-points, on the structure relaxed from parallel spins. With the full k-points, and relaxed only where that promised a gain, this state lies 0.6 meV per Np below parallel spins. Relaxing this order promised next to no gain, so its structure is the one to which the parallel start relaxed. The list leaves out the state without moments, which lies at +643."]}}